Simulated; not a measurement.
{"formula": "C10H4O2S2", "space_group": "P2_1/c", "property": "Bader charges", "method": {"name": "r²SCAN+rVV10, with Bader's analysis of the density", "program": "our DFT code", "known_error": "In our tests on over 100 crystals, our DFT code's and VASP's mean charges of an element differed by 0.01 e in the median, and by about 0.3 e at most, in perchlorates, where our DFT code's match a calculation with all the electrons."}, "notes": ["Sites are numbered by element in the order of the structure's list, and are given only where an element's atoms differ by 0.05 e or more.", "A Bader charge is not an oxidation state: in a salt it's usually smaller, and in an alloy it also counts how the atoms share the space.", "Our own script averages the atoms' charges, and gives any maximum of the density on a bond between two like atoms of a non-metal or metalloid to those atoms."], "caution": "The crystal's structure or ground state is in some doubt; see the notes after the results.", "structure": {"cell": {"a": 5.466, "b": 5.779, "c": 13.376, "beta": 103.33}, "sites": [["C", "4e", 0.0745, 0.2013, 0.4518], ["C", "4e", 0.0945, 0.5593, 0.6844], ["C", "4e", 0.1112, 0.1015, 0.8945], ["C", "4e", 0.1596, 0.6, 0.0845], ["C", "4e", 0.2532, 0.1045, 0.5414], ["H", "4e", 0.1207, 0.0789, 0.2402], ["H", "4e", 0.2785, -0.0055, 0.9112], ["O", "4e", 0.4618, 0.1878, 0.5771], ["S", "4e", 0.3309, 0.745, 0.1884]], "relaxed_in": "r²SCAN+rVV10", "starting_structure": "a measured one from the Crystallography Open Database"}, "values": {"mean_charges_e": {"C": 0.1, "H": 0.14, "O": -1.18, "S": 0.38}, "charges_of_unlike_sites_e": {"C1": 0.0, "C2": -0.27, "C3": 0.0, "C4": -0.27, "C5": 1.06}, "mean_basin_volumes_Å3": {"C": 10.1, "H": 5.7, "O": 17.6, "S": 23.0}}, "ground_state": {"method": "r²SCAN+rVV10", "program": "our DFT code", "energy_above_hull_meV_per_atom": 273, "magnetic_order": "none"}, "notes_on_the_results": {"notes": ["The remaining notes are on the crystal's structure and ground state.", "Its volume ends 7% smaller than in the measured structure from which it began. The calculation leaves out thermal and zero-point expansion.", "In our tests on crystals of molecules, so narrow a gap in r²SCAN+rVV10 was typically 25 to 40% narrower than HSE06's, which may itself be too narrow."]}, "run_times": {"this_property": ["Our DFT code, r²SCAN+rVV10 single point with Bader charges (36 atoms, 96 k-points): 22 s on 16 vCPUs (AMD EPYC)."]}}